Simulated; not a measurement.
{"what": "the Al 2p, O 1s and Si 2p XPS lines at a defect", "defect": "a dangling bond on Si, backed by two Si and one O", "passivant": "Al in place of the Si", "place": "0.6 Å into the Si from interface 1, the upper (001) face of Si under SiO₂", "stack": "HfO₂/SiO₂ on Si(001)", "series": ["XPS lines: one dangling bond's passivants (at H102, a dangling bond on Si, backed by two Si and one O) in a stack of HfO₂/SiO₂ on Si(001), by the passivant", "XPS lines: Al in place of the X (X is the site's own atom), at the dangling bond that H102 leaves in a stack of HfO₂/SiO₂ on Si(001), and in stacks of the same bonding, by the channel's share of Ge"], "model": "The clean cell has 289 atoms and is 10.9 × 10.9 Å in the plane. It repeats 16 Å of Si, 6 Å of amorphous SiO₂, 10 Å of amorphous HfO₂ and 6 Å of amorphous SiO₂, with no vacuum. The cell is a periodic stack of 16 Å of Si(001), at its own r²SCAN lattice in the plane, and 10 Å of amorphous HfO₂, of about 9.5 g/cm³, with 6 Å of amorphous SiO₂ between them on each side. The channel's two faces have 24 Si–O and 4 Si–H bonds, and 2 Si–Si between their own atoms. The film has just enough oxygen to close every shell. The learned potentials NEP89 and PET-MAD melted the film and cooled it over about 160 ps, with restraints that kept the faces' chosen bonds, the layers and a small dipole, and kept it from crystallising. It was chosen from several such quenches for a clean gap and a weak field in the channel, in r²SCAN. r²SCAN made and undid 24 defects in it, to let it settle, and relaxed its atoms and its period. A real interface has many local structures, and this is only one model.", "method": "XPS binding energies by ΔSCF in VASP 6.6.1, with plane waves to 420 eV and PAW potentials, in the screened hybrid HSE06, the meta-GGA r²SCAN and the GGA PBEsol, each self-consistent. A binding energy is the total energy with one core electron taken from one atom, less the ground state's, with the atoms held. The valence electrons relax about the hole. The hole is spherical and has no spin, and the other core electrons are frozen, so there are no multiplets, spin–orbit splittings, satellites or widths. The structures were relaxed beforehand in our DFT code's HSE06. The runs have the one k-point (¼, ¼, ¼). The electron leaves the cell, and the hole's periodic images are removed by this study's own solution of Komsa and Pasquarello's model, with the layers' calculated optical permittivities. That leaves a lone hole at its nearest interface, with the thick layer on each side going on for ever, and with any layer of under 8.5 Å between them as it is. No layer has free carriers. The defect has the lowest form that a search found near its site, from starts that were built by rule or proposed by learned potentials. It's named as it was built, and its bonds show what it became. Only a few of the added and near atoms have a hole. Most near ones were picked for a bond to an added atom or for the largest change of their potential in our DFT code, so they aren't typical. Each charge has the spin that a search for lower electronic states found in our DFT code, and keeps it with the hole. Of the charges that stayed at the defect, those given are up to three that HSE06 has lowest as the Fermi level crosses the gap of Si, with the one at its top, and the neutral one of a bare O vacancy. None under −4 was tried, and those over +4 only for some impurities and added protons. The defect's own images are removed by that model too, with static permittivities, and its cell is lined up with the clean stack at the far atoms. The PAW files are Al_GW, H, Hf_sv_GW, O and Si_GW. VASP's warning from BRMIX comes once, as a charged cell's run starts from neutral atoms' densities, and is harmless there. Where mixing didn't settle, a run went on by direct minimisation, and any error from FEXCP is that first try's.", "known_errors": "Against measurements, this study's HSE06 values (r²SCAN's at metals) were off on average by 0.32 eV (28.4%) in 55 shifts of atoms at interfaces or defects (with the right sign in 50 of the 51 of 0.3 eV or more), 0.33 eV (12.1%) in 16 shifts between layers (with the right sign in 16 of the 16 of 0.3 eV or more) and 0.42 eV (42% of a typical shift of 1 eV) in 38 lines counted from another element's or from a metal's Fermi level. Our marks are 25% with nine right signs in ten for each of the first two groups, and 0.5 eV for the third. By those, the first misses. Without GeO₂'s values, whose miss led us to change Ge's PAW file, the first group was 0.29 eV (26.6%) off, and the first misses. 49 more measured values have no calculated one. A measured peak's assignment to a bonding is itself often inferred, and some were measured on another shell, as Ga's and Ge's 3d. Of the shifts in the first two groups, O's 12 were 0.50 eV (32.1%) off; Si's 36 were 0.20 eV (10.8%) off. As a test of the frozen core, HSE06's shifts between gas molecules were set against all-electron ΔSCF in PySCF: Al 2p was, on average over 2 shifts, 0.15 eV (12%) off; O 1s was, on average over 15 shifts, 0.02 eV (1%) off; Si 2p was, on average over 5 shifts, 0.26 eV (12%) too large. In r²SCAN, a cell of twice the area moved six shifts in three clean stacks by up to 0.04 eV (4% of a shift of 1 eV), and a 4 × 4 mesh of k-points by up to 0.01. A shift between two layers includes this model's interface dipole. Its error can only be judged from the band offsets, which have the functional's own error too. In our DFT code's HSE06 its barrier for holes from Si into amorphous SiO₂, as a mean over its interfaces, is 0.61 eV (14%) under the median of 4 laboratories' measurements. In our DFT code's HSE06 its barrier for holes from amorphous HfO₂ into amorphous SiO₂, as a mean over its interfaces, is 0.54 eV (53%) under the median of 2 laboratories' measurements. Over this study's defects the size checks average 0.02, 0.03 and 0.07 eV at charges 0, ±1 and ±2 (about 9, 3 and 6% of the initial-state changes), though far-reaching forms have none. At ±3 and ±4, where few have one, the correction for the defect's images averages 0.4 eV (25%). No higher charge has one, so those are the least sure. ", "notes": ["A hole and its periodic images can pull an empty level under the filled ones, and the lowest state then has electrons in that level, which sudden photoemission need not put there. Where that happened or was likely, or the run didn't settle, the value is instead that of the state which direct minimisation reaches from the ground state's orbitals, with no empty bands, of which VASP warns. That is so in PBEsol for O212 in the clean stack, O142 in the clean stack and Al290 in charge 0, and in r²SCAN and PBEsol for O247 in the clean stack."], "conventions": "A shift is positive where the binding energy is higher, and counts from a layer's mean line in the clean stack: O 1s from that of the amorphous SiO₂ between interfaces 1 and 2 and Si 2p from that of the Si. A mean line is that of the layer's regular inner atoms, with their mean initial state and the mean screening of up to three of them. A shift's initial-state part is that of the core's Kohn–Sham level in the ground state, and its final-state part is the rest, which comes from how the hole is screened. Each binding energy is calculated as a difference from the same line in a gas, and put on an absolute scale by the measured Al 2p at 79.33 eV in Al(C₅H₇O₂)₃ (as given in Schaaf, Lawrence Berkeley Laboratory preprint LBL-4176, 1975, on an old scale that is probably about 0.2 eV low), O 1s at 539.9 eV in H₂O (as given in Huang, J. Chem. Theory Comput., 20, 7990, 2024) and Si 2p at 107.3 eV in SiH₄ (as given in Ozaki, arXiv:1607.05544, 2016). A shift uses no measured value. The valence edge of Si is its bulk's, at the layer's middle in the clean stack, in each functional's own bands, and a crystal's includes spin–orbit coupling. Its distance from this cell's last filled level is our DFT code's, with r²SCAN's for PBEsol. A measurement from the Fermi level is higher by that level's height over the edge. An IAO charge is an atom's charge in our DFT code's intrinsic atomic orbitals, in HSE06, without the hole. Atoms keep their numbers in the clean stack. A depth counts from the plane that divides two layers, which an interface's own atoms can lie on either side of. Interface 1 is the upper (001) face of Si under SiO₂. Interface 2 is the first interface of SiO₂ with HfO₂. Interface 3 is the second interface of SiO₂ with HfO₂. Interface 4 is the lower (001) face of Si under SiO₂. Added atoms follow the last. A change is an atom's binding energy with the defect, less its own in the clean stack. Places in Å count from the defect's centre, with z across the layers.", "mean_lines_of_the_clean_stack": [{"line": "Si 2p", "layer": "Si", "inner_atoms": 64, "of_which_a_hole_counts_in_the_mean": 1, "shift_eV": "the zero", "Si 2p binding energy from the valence edge of Si, eV": {"HSE06": 99.13, "r²SCAN": 99.28, "PBEsol": 99.59}, "standard_deviation_of_their_initial_state_shifts_in_PBEsol_eV": 0.07, "slope_of_the_layer's_initial_state_shifts_along_z_in_PBEsol_eV_per_nm": 0.03, "part of the line that is screening by the other layers, in the continuum model, eV": 0.02}, {"line": "Si 2p", "layer": "amorphous SiO₂ between interfaces 1 and 2", "inner_atoms": 9, "of_which_a_hole_counts_in_the_mean": 3, "shift_eV": {"HSE06": 3.74, "r²SCAN": 3.83, "PBEsol": 3.45}, "Si 2p binding energy from the valence edge of Si, eV": {"HSE06": 102.87, "r²SCAN": 103.11, "PBEsol": 103.04}, "standard_deviation_of_their_initial_state_shifts_in_PBEsol_eV": 0.21, "slope_of_the_layer's_initial_state_shifts_along_z_in_PBEsol_eV_per_nm": -0.34, "part of the line that is screening by the other layers, in the continuum model, eV": -0.54}, {"line": "O 1s", "layer": "amorphous SiO₂ between interfaces 1 and 2", "inner_atoms": 14, "of_which_a_hole_counts_in_the_mean": 3, "shift_eV": "the zero", "O 1s binding energy from the valence edge of Si, eV": {"HSE06": 531.96, "r²SCAN": 532.28, "PBEsol": 532.44}, "standard_deviation_of_their_initial_state_shifts_in_PBEsol_eV": 0.16, "slope_of_the_layer's_initial_state_shifts_along_z_in_PBEsol_eV_per_nm": -0.34, "part of the line that is screening by the other layers, in the continuum model, eV": -0.54}, {"line": "O 1s", "layer": "amorphous HfO₂", "inner_atoms": 27, "of_which_a_hole_counts_in_the_mean": 3, "shift_eV": {"HSE06": -1.33, "r²SCAN": -1.4, "PBEsol": -1.32}, "O 1s binding energy from the valence edge of Si, eV": {"HSE06": 530.63, "r²SCAN": 530.88, "PBEsol": 531.12}, "standard_deviation_of_their_initial_state_shifts_in_PBEsol_eV": 0.23, "slope_of_the_layer's_initial_state_shifts_along_z_in_PBEsol_eV_per_nm": 0.02, "part of the line that is screening by the other layers, in the continuum model, eV": 0.01}, {"line": "Si 2p", "layer": "amorphous SiO₂ between interfaces 3 and 4", "inner_atoms": 8, "of_which_a_hole_counts_in_the_mean": 3, "shift_eV": {"HSE06": 3.92, "r²SCAN": 4.01, "PBEsol": 3.61}, "Si 2p binding energy from the valence edge of Si, eV": {"HSE06": 103.06, "r²SCAN": 103.29, "PBEsol": 103.2}, "standard_deviation_of_their_initial_state_shifts_in_PBEsol_eV": 0.54, "slope_of_the_layer's_initial_state_shifts_along_z_in_PBEsol_eV_per_nm": -0.11, "part of the line that is screening by the other layers, in the continuum model, eV": -0.56}, {"line": "O 1s", "layer": "amorphous SiO₂ between interfaces 3 and 4", "inner_atoms": 16, "of_which_a_hole_counts_in_the_mean": 3, "shift_eV": {"HSE06": 0.06, "r²SCAN": 0.05, "PBEsol": 0.03}, "O 1s binding energy from the valence edge of Si, eV": {"HSE06": 532.02, "r²SCAN": 532.33, "PBEsol": 532.47}, "standard_deviation_of_their_initial_state_shifts_in_PBEsol_eV": 0.33, "slope_of_the_layer's_initial_state_shifts_along_z_in_PBEsol_eV_per_nm": -0.11, "part of the line that is screening by the other layers, in the continuum model, eV": -0.53}], "the_same_atoms_in_the_clean_stack": [{"atom": "O97", "place": "0.1 Å into the Si from interface 1", "bonds_angstrom": {"Si94": 1.648, "Si91": 1.66}, "bond_angles_degrees": [142], "iao_charge": -0.89, "O 1s shift, eV": {"HSE06": -1.02, "r²SCAN": -0.99, "PBEsol": -0.99}, "parts_of_PBEsol's_shift_eV": {"initial_state": 0.06, "final_state": -1.05}}, {"atom": "Si88", "place": "1.8 Å into the Si from interface 1", "bonds_angstrom": {"Si91": 2.326, "Si75": 2.36, "Si80": 2.369, "Si96": 2.373}, "iao_charge": -0.16, "Si 2p shift, eV": {"HSE06": -0.13, "r²SCAN": -0.13, "PBEsol": -0.13}, "parts_of_PBEsol's_shift_eV": {"initial_state": -0.25, "final_state": 0.12}}], "with_the_defect": [{"charge": "0", "net_spin_moment_mu_B": 0, "Fermi levels at which our DFT code's HSE06 has it lowest of the charges that stayed at the defect, in eV over the valence edge of Si where that layer comes nearest, in a gap of 1.13 eV": [0.0, 1.13], "place": "0.7 Å into the Si from interface 1", "new_bonds_angstrom": {"Si81–Al290": 2.38, "Si88–Al290": 2.38, "O97–Al290": 1.7}, "atoms_with_a_hole": [{"atom": "Al290", "which": "added", "place": "0.7 Å into the Si from interface 1", "bonds_angstrom": {"O97": 1.702, "Si88": 2.375, "Si81": 2.376}, "bond_angles_degrees": [113, 115, 116], "iao_charge": 0.72, "Al 2p binding energy from the valence edge of Si, eV": {"HSE06": 73.23, "r²SCAN": 73.34, "PBEsol": 73.65}}, {"atom": "O97", "which": "bonded to the added Al", "place": "at interface 1", "bonds_angstrom": {"Si94": 1.623, "Al290": 1.702}, "bond_angles_degrees": [136], "iao_charge": -0.92, "O 1s shift, eV": {"HSE06": -1.65, "r²SCAN": -1.63, "PBEsol": -1.6}, "parts_of_PBEsol's_shift_eV": {"initial_state": -0.53, "final_state": -1.07}, "change_eV": {"HSE06": -0.63, "r²SCAN": -0.64, "PBEsol": -0.61}, "parts_of_PBEsol's_change_eV": {"initial_state": -0.59, "final_state": -0.02}}, {"atom": "Si88", "which": "bonded to the added Al", "place": "1.7 Å into the Si from interface 1", "bonds_angstrom": {"Si96": 2.34, "Si75": 2.347, "Al290": 2.375, "Si80": 2.397}, "iao_charge": -0.27, "Si 2p shift, eV": {"HSE06": -0.39, "r²SCAN": -0.4, "PBEsol": -0.36}, "parts_of_PBEsol's_shift_eV": {"initial_state": -0.43, "final_state": 0.07}, "change_eV": {"HSE06": -0.26, "r²SCAN": -0.26, "PBEsol": -0.23}, "parts_of_PBEsol's_change_eV": {"initial_state": -0.18, "final_state": -0.05}}], "near_atoms_angstrom": {"Al290": [0.0, 0.0, 0.0], "O97": [-1.06, -1.12, 0.72], "Si81": [1.75, -1.03, -1.23], "Si88": [-1.05, 1.86, -1.05], "O129": [-0.64, 0.83, 2.84], "Si94": [-2.14, -2.22, 0.21], "O272": [1.18, -1.11, 2.98], "Si80": [-2.4, 0.39, -2.38], "Si73": [0.33, -2.39, -2.51], "Si217": [-0.28, -0.6, 3.55], "Si90": [2.8, -2.6, 0.06], "Si96": [-2.55, 2.81, 0.47], "Si76": [3.12, 0.44, -2.41], "Si75": [0.36, 3.12, -2.44], "O101": [3.25, -1.82, 1.42], "Si85": [-3.77, -0.97, -0.97], "Si70": [-1.06, -0.98, -3.77]}, "PBEsol's initial-state changes of the near atoms' lines, with no hole, eV": {"O97 1s": -0.59, "Si81 2p": -0.13, "Si88 2p": -0.18, "O129 1s": 0.28, "Si94 2p": -0.27, "O272 1s": 0.13, "Si80 2p": 0.08, "Si73 2p": 0.08, "Si217 2p": 0.17, "Si90 2p": -0.07, "Si96 2p": -0.06, "Si76 2p": -0.04, "Si75 2p": -0.04, "O101 1s": -0.02, "Si85 2p": -0.04, "Si70 2p": 0.01}}], "agreement_of_the_functionals_on_the_changes": {"margin": 0.1, "all methods": {"on_each_atom's_sign": {"agree": 2, "disagree": 0}, "on_each_pair's_order": {"agree": 1, "disagree": 0}}, "r²SCAN against HSE06": {"on_each_atom's_sign": {"agree": 2, "disagree": 0}, "on_each_pair's_order": {"agree": 1, "disagree": 0}, "mean_difference": -0.005, "mean_absolute_difference_as_percent_of_the_mean_size": 1.1, "mean_absolute_difference_in_changes_between_atoms_as_percent_of_their_mean_size": 2.7}, "PBEsol against HSE06": {"on_each_atom's_sign": {"agree": 2, "disagree": 0}, "on_each_pair's_order": {"agree": 1, "disagree": 0}, "mean_difference": 0.025, "mean_absolute_difference_as_percent_of_the_mean_size": 5.6, "mean_absolute_difference_in_changes_between_atoms_as_percent_of_their_mean_size": 2.7}}, "median minutes for one hole on 32 CPUs, with each functional starting from the last one's orbitals": {"PBEsol": 8.8, "r²SCAN": 9.7, "HSE06": 67.8}, "run_times": ["single points of the ground state in VASP, in PBEsol, then r²SCAN, then HSE06, 2 runs (288 to 289 atoms): 4,822 to 5,139 s each on 32 vCPUs (AMD EPYC).", "single points with a core hole in VASP, in PBEsol, then r²SCAN, then HSE06, 21 runs (288 to 289 atoms): 3,899 to 15,198 s each on 32 vCPUs (AMD EPYC, Intel Xeon).", "single points with a core hole and no empty bands in VASP, from PBEsol's ground state, in PBEsol, 3 runs (288 to 289 atoms): 445 to 620 s each on 32 vCPUs (AMD EPYC).", "single points with a core hole and no empty bands in VASP, from PBEsol's ground state, in PBEsol, then r²SCAN (289 atoms): 1,082 s on 32 vCPUs (AMD EPYC)."]}